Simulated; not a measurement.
{"formula": "Ca2Sb2O5", "space_group": "Pnma", "property": "refractive index and optical absorption", "method": {"name": "r²SCAN by independent particles, moved to HSE06's gap, without excitons, local fields, phonons or spin–orbit coupling", "program": "dft", "known_error": "In our tests on 54 crystals with direct gaps over 1.2 eV, it missed the refractive index measured below the gap by 3% on average, while Abbe numbers were about a quarter too high, and absorption near the edge was often only half the measured."}, "notes": ["Local fields, which are strong in a molecule or a molecular ion, would lower the index most along its bonds, and can halve the birefringence. If p, d or f levels of Sb form a band edge, spin–orbit coupling mixes them, which can brighten a weak or forbidden transition, though not one that parity forbids, and can shrink the spread between polarisations.", "The onsets share the error of HSE06's gap. In our tests on 31 oxides and halides of Zn, Cd, Ga, In, Ge, Sn or Sb, HSE06's gap was nearly always narrower than the measured one, by 0.55 eV on average.", "Coordinates of k are in the reciprocal axes of the conventional cell.", "The remaining notes are on the crystal's structure and ground state.", "The gap in r²SCAN is typically 20 to 30% too narrow, by our tests."], "values": {"refractive_index_at_long_wavelengths": 2.09, "electronic_permittivity": 4.36, "refractive_index_at_589_nm": 2.22, "refractive_index_at_589_nm_by_polarisation": {"along a": 2.05, "along b": 2.19, "along c": 2.39}, "birefringence_at_long_wavelengths": 0.189, "birefringence_at_589_nm": 0.336, "abbe_number": 8.9, "onset_of_direct_absorption_at_1_per_μm_eV": 3.03, "onset_above_band_gap_eV": 0.34, "onset_of_direct_absorption_at_10_per_μm_eV": 3.1, "direct_absorption_at_589_nm_per_μm": 0, "efficiency_of_an_ideal_solar_cell_0.5_μm_thick_by_direct_absorption_percent": 3.8}, "structure": {"cell": {"a": 14.02, "b": 5.799, "c": 7.245}, "sites": [["Ca", "4c", 0.0532, 0.25, 0.1239], ["Ca", "4c", 0.0635, 0.25, 0.6267], ["Sb", "4c", 0.3154, 0.25, 0.3706], ["Sb", "4c", 0.322, 0.25, 0.8841], ["O", "4c", 0.2667, 0.25, 0.6297], ["O", "8d", 0.0825, 0.5094, 0.3688], ["O", "8d", 0.0885, 0.5098, 0.881]], "relaxed_in": "r²SCAN", "starting_structure": "a guess, made by putting other elements into another crystal's structure, and relaxing or resizing it with learned potentials"}, "ground_state": {"method": "r²SCAN", "program": "dft", "energy_above_hull_meV_per_atom": 0, "magnetic_order": "none"}, "notes_on_the_results": {"notes": ["Every transition is moved up by 0.51 eV, which makes the least direct gap 2.96 eV, as in HSE06. The band gap in HSE06 is 2.69 eV, and without phonons nothing is absorbed between the two.", "The transition across r²SCAN's least direct gap, at a point near k = (0, 0.26, 0), is forbidden or nearly so: its Kane energy 2|p|²/m is under 0.01 eV. The first transition at that point whose mean Kane energy is 1 eV or more lies 0.25 eV higher.", "Some polarisation reaches 1 per μm at 3.02 eV, and at 4.10 eV all of them do, a spread of 1.08 eV. By axis, it is first reached at 4.10 eV along a, 3.26 eV along b and 3.02 eV along c.", "Up to 10 eV, the mean ε₂, smoothed by 0.1 eV, has 5 peaks, of which the lowest in energy and the most prominent are 4.1 at 3.3 eV, 3.5 at 5.3 eV, 4.2 at 7.2 eV and 4.3 at 8.3 eV.", "Sunlight (AM1.5G) offers 4.1 mA/cm² above the band gap of 2.69 eV, of which a film 500 nm thick on a mirror, with no reflection at its front, absorbs 1.7 by direct transitions. With only the radiative loss of a perfect absorber with that gap, a film's efficiency would be 3.8%."]}, "run_times": {"this_property": ["HSE06 single point with band energies (36 atoms, 18 k-points, bands at 4 k-points): 38 s on 32 vCPUs (AMD EPYC).", "r²SCAN single point with independent-particle optics (36 atoms, 36 k-points, 18-point k-mesh for the optics, 320 bands, k·p interpolation between the k-points): 3.5 min on 4 vCPUs (AMD EPYC).", "r²SCAN single point with independent-particle optics (36 atoms, 36 k-points, 1 k-point for the optics, 94 empty bands): 22 s on 16 vCPUs (AMD EPYC).", "Together these used 40 vCPU-minutes."]}}